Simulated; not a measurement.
{"formula": "C38H18O12S2", "space_group": "P-1", "property": "electric field gradients and quadrupole couplings", "method": {"name": "r²SCAN+rVV10", "program": "dft", "known_error": "In our tests on 74 crystals, 83 quadrupole couplings of various elements lay typically 10% from the measured ones, and within 25% four times in five, though small ones can be far off."}, "notes": ["The gradients are for atoms at rest. Vzz is the tensor's principal value of largest size. A coupling is the size of eQVzz/h, for the isotope's tabulated quadrupole moment Q (Stone, IAEA, INDC(NDS)-0833, 2021). A site's number counts its element's sites in the structure's order.", "Our tests had no ²H. Where water or a CH₃, NH₃ or NH₄ group turns, a measured coupling is an average, and can be far smaller."], "caution": "The crystal's structure or ground state is in some doubt; see the notes after the results.", "structure": {"cell": {"a": 8.315, "b": 8.831, "c": 10.167, "alpha": 97.93, "beta": 103.3, "gamma": 108.96}, "sites": [["C", "2i", 0.0158, 0.3518, 0.3164], ["C", "2i", 0.053, 0.2185, 0.3513], ["C", "2i", 0.0578, 0.3799, 0.7525], ["C", "2i", 0.0748, 0.5811, 0.2067], ["C", "2i", 0.0977, 0.246, 0.7901], ["C", "2i", 0.1118, 0.4462, 0.2397], ["C", "2i", 0.1206, 0.8038, 0.0886], ["C", "2i", 0.1528, 0.4775, 0.6769], ["C", "2i", 0.1658, 0.6732, 0.1276], ["C", "2i", 0.189, 0.185, 0.3099], ["C", "2i", 0.2008, 0.8879, 0.0016], ["C", "2i", 0.2286, 0.2061, 0.749], ["C", "2i", 0.2434, 0.4054, 0.1949], ["C", "2i", 0.2846, 0.2749, 0.2315], ["C", "2i", 0.2919, 0.6263, 0.0799], ["C", "2i", 0.2866, 0.441, 0.6375], ["C", "2i", 0.3198, 0.3045, 0.673], ["C", "2i", 0.3243, 0.8377, 0.9541], ["C", "2i", 0.3729, 0.7092, 0.9927], ["H", "2i", 0.0188, 0.8534, 0.5878], ["H", "2i", 0.1632, 0.9859, 0.9681], ["H", "2i", 0.2242, 0.0854, 0.3425], ["H", "2i", 0.2603, 0.1013, 0.772], ["H", "2i", 0.3595, 0.5156, 0.5787], ["H", "2i", 0.3896, 0.2425, 0.2043], ["H", "2i", 0.3823, 0.898, 0.8807], ["H", "2i", 0.4203, 0.2715, 0.6379], ["H", "2i", 0.4673, 0.6709, 0.9533], ["O", "2i", 0.0083, 0.1573, 0.8689], ["O", "2i", 0.1132, 0.608, 0.643], ["O", "2i", 0.2345, 0.9263, 0.4792], ["O", "2i", 0.329, 0.4945, 0.1141], ["O", "2i", 0.4105, 0.7516, 0.4824], ["O", "2i", 0.4735, 0.9661, 0.6892], ["S", "2i", 0.4052, 0.9114, 0.5376]], "relaxed_in": "r²SCAN+rVV10", "starting_structure": "a measured one from the Crystallography Open Database"}, "values": {"sites": {"C1": {"Vzz_1e21_V_per_m2": -3.84, "asymmetry": 0.35}, "C2": {"Vzz_1e21_V_per_m2": 2.38, "asymmetry": 0.44}, "C3": {"Vzz_1e21_V_per_m2": 1.52, "asymmetry": 0.23}, "C4": {"Vzz_1e21_V_per_m2": 4.58, "asymmetry": 0.04}, "C5": {"Vzz_1e21_V_per_m2": -3.88, "asymmetry": 0.44}, "C6": {"Vzz_1e21_V_per_m2": 1.5, "asymmetry": 0.25}, "C7": {"Vzz_1e21_V_per_m2": -3.82, "asymmetry": 0.36}, "C8": {"Vzz_1e21_V_per_m2": -3.82, "asymmetry": 0.37}, "C9": {"Vzz_1e21_V_per_m2": 1.47, "asymmetry": 0.26}, "C10": {"Vzz_1e21_V_per_m2": 4.32, "asymmetry": 0.31}, "C11": {"Vzz_1e21_V_per_m2": 1.95, "asymmetry": 0.3}, "C12": {"Vzz_1e21_V_per_m2": 2.1, "asymmetry": 0.31}, "C13": {"Vzz_1e21_V_per_m2": -3.84, "asymmetry": 0.48}, "C14": {"Vzz_1e21_V_per_m2": 2.08, "asymmetry": 0.31}, "C15": {"Vzz_1e21_V_per_m2": -3.82, "asymmetry": 0.37}, "C16": {"Vzz_1e21_V_per_m2": 2.25, "asymmetry": 0.39}, "C17": {"Vzz_1e21_V_per_m2": 4.24, "asymmetry": 0.29}, "C18": {"Vzz_1e21_V_per_m2": 3.79, "asymmetry": 0.21}, "C19": {"Vzz_1e21_V_per_m2": 1.9, "asymmetry": 0.29}, "H1": {"Vzz_1e21_V_per_m2": 2.7, "asymmetry": 0.05, "isotope": "2H", "quadrupole_coupling_size_MHz": 0.187, "highest_NQR_line_MHz": 0.142}, "H2": {"Vzz_1e21_V_per_m2": 2.86, "asymmetry": 0.08, "isotope": "2H", "quadrupole_coupling_size_MHz": 0.198, "highest_NQR_line_MHz": 0.152}, "H3": {"Vzz_1e21_V_per_m2": 2.68, "asymmetry": 0.03, "isotope": "2H", "quadrupole_coupling_size_MHz": 0.185, "highest_NQR_line_MHz": 0.14}, "H4": {"Vzz_1e21_V_per_m2": 2.87, "asymmetry": 0.06, "isotope": "2H", "quadrupole_coupling_size_MHz": 0.198, "highest_NQR_line_MHz": 0.152}, "H5": {"Vzz_1e21_V_per_m2": 2.76, "asymmetry": 0.05, "isotope": "2H", "quadrupole_coupling_size_MHz": 0.19, "highest_NQR_line_MHz": 0.145}, "H6": {"Vzz_1e21_V_per_m2": 2.89, "asymmetry": 0.06, "isotope": "2H", "quadrupole_coupling_size_MHz": 0.2, "highest_NQR_line_MHz": 0.153}, "H7": {"Vzz_1e21_V_per_m2": 2.64, "asymmetry": 0.06, "isotope": "2H", "quadrupole_coupling_size_MHz": 0.182, "highest_NQR_line_MHz": 0.14}, "H8": {"Vzz_1e21_V_per_m2": 2.61, "asymmetry": 0.03, "isotope": "2H", "quadrupole_coupling_size_MHz": 0.181, "highest_NQR_line_MHz": 0.137}, "H9": {"Vzz_1e21_V_per_m2": 2.89, "asymmetry": 0.08, "isotope": "2H", "quadrupole_coupling_size_MHz": 0.199, "highest_NQR_line_MHz": 0.153}, "O1": {"Vzz_1e21_V_per_m2": 16.4, "asymmetry": 0.29, "Vzz_axis": "at 29° to its shortest bond (to C)", "isotope": "17O", "quadrupole_coupling_size_MHz": 10.1, "highest_NQR_line_MHz": 3.0}, "O2": {"Vzz_1e21_V_per_m2": 16.3, "asymmetry": 0.21, "Vzz_axis": "at 29° to its shortest bond (to C)", "isotope": "17O", "quadrupole_coupling_size_MHz": 10.1, "highest_NQR_line_MHz": 2.99}, "O3": {"Vzz_1e21_V_per_m2": 12.1, "asymmetry": 0.3, "Vzz_axis": "towards a neighbouring S", "isotope": "17O", "quadrupole_coupling_size_MHz": 7.48, "highest_NQR_line_MHz": 2.21}, "O4": {"Vzz_1e21_V_per_m2": 16.4, "asymmetry": 0.3, "Vzz_axis": "at 29° to its shortest bond (to C)", "isotope": "17O", "quadrupole_coupling_size_MHz": 10.1, "highest_NQR_line_MHz": 2.98}, "O5": {"Vzz_1e21_V_per_m2": 12.2, "asymmetry": 0.29, "Vzz_axis": "towards a neighbouring S", "isotope": "17O", "quadrupole_coupling_size_MHz": 7.54, "highest_NQR_line_MHz": 2.23}, "O6": {"Vzz_1e21_V_per_m2": 12.2, "asymmetry": 0.28, "Vzz_axis": "towards a neighbouring S", "isotope": "17O", "quadrupole_coupling_size_MHz": 7.54, "highest_NQR_line_MHz": 2.23}, "S": {"Vzz_1e21_V_per_m2": -0.43, "asymmetry": 0.06, "isotope": "33S", "quadrupole_coupling_size_MHz": 0.725, "highest_NQR_line_MHz": 0.363}}}, "ground_state": {"method": "r²SCAN+rVV10", "program": "dft", "energy_above_hull_meV_per_atom": 256, "magnetic_order": "none"}, "notes_on_the_results": {"notes": ["By Löwdin's projections, O1's p orbital along the axis of Vzz holds 1.26 electrons, and the two across it 1.70 each on average; O2's p orbital along the axis of Vzz holds 1.26 electrons, and the two across it 1.69 each on average; O4's p orbital along the axis of Vzz holds 1.26 electrons, and the two across it 1.70 each on average. These counts move charge from anions to cations, so they compare only between sites with like neighbours, and to about 0.03 electron. In our tests such counts followed large changes of a gradient, but not always those of about 10%.", "The remaining notes are on the crystal's structure and ground state.", "In our tests on crystals of molecules, so narrow a gap in r²SCAN+rVV10 was typically 25 to 40% narrower than HSE06's, which may itself be too narrow."]}, "run_times": {"this_property": ["r²SCAN+rVV10 single point with electric field gradients (70 atoms, 72 k-points): 37 s on 16 vCPUs (Intel Xeon).", "r²SCAN+rVV10 single point (70 atoms, 72 k-points): 71 s on 16 vCPUs (Intel Xeon).", "Together these used 29 vCPU-minutes."]}}